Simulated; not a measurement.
{"formula": "K3PaSn2S6", "space_group": "C2/m", "property": "point defect", "of": {"defect": "W on Pa's site"}, "method": {"name": "r²SCAN+rVV10 supercell at one k-point, searched from several starting structures in PBEsol, corrected for its size, and set against HSE06's band edges", "program": "VASP 6.6.1, with our DFT code for the band edges and the permittivity, and pydefect 0.10.1 for the correction"}, "notes": ["Charges from +1 to −3 were calculated, in a supercell of 48 atoms whose images lie 11.2 Å apart. There, at one mean-value k-point, away from Γ, VASP relaxed 19 defect structures with PBEsol, and then, with r²SCAN+rVV10, the best at each charge that the defect held. A relaxation stops, often at its first step in the second functional, once it is predicted to gain under 4 meV more in the first or 8 meV in the second, and that gain is counted. One that runs out of steps may have up to 50 meV left. The size correction (after Kumagai and Oba) uses a static permittivity of 7 to 42 by axis.", "Where W has a partly filled d or f shell, its levels are less sure, since r²SCAN misplaces such a shell. Much of the conduction-band bottom lies on Pa, whose 5f levels r²SCAN+rVV10 misplaces, so the defect's levels are less sure than usual.", "The remaining notes are on the crystal's structure and ground state.", "Few compounds of Pa have been made, so a missing competing phase is likelier than usual.", "The gap in r²SCAN+rVV10 is typically 20 to 30% too narrow, by our tests.", "With spin–orbit coupling a gap in r²SCAN+rVV10 is usually too narrow, so it needn't be nearer the real one than the gap without."], "caution": "Some of these results are doubtful; see the notes after them.", "values": {"host_band_gap_eV": 2.06, "stable_charges": [1, 0, -1, -2], "transition_levels": [{"charges": "+1/0", "above_valence_band_eV": 0.84, "below_conduction_band_eV": 1.22}, {"charges": "0/-1", "above_valence_band_eV": 1.08, "below_conduction_band_eV": 0.98}, {"charges": "-1/-2", "above_valence_band_eV": 1.33, "below_conduction_band_eV": 0.73}], "formation_energy_with_fermi_level_at_valence_band_top_eV": {"+1": 1.13, "0": 1.97, "-1": 3.05, "-2": 4.38}, "formation_energy_with_fermi_level_in_mid_gap_eV": 1.97, "growth_for_these_energies": {"favours_the_defect": "most", "chemical_potentials_from_elements_at_0_K_eV": {"W": -0.66, "Pa": -4.47}, "in_equilibrium_with": ["solid SnS from the Materials Project", "solid WS₂ from the Materials Project", "solid K₃SnS₃ (structure by analogy)"]}, "unpaired_electrons": {"+1": 0, "0": 1, "-1": 2, "-2": 3}, "capture_of_a_carrier": {"charge_before": -1, "captures": "hole", "zero_phonon_line_eV": 1.08, "relaxation_energy_eV": 0.31, "mean_phonon_energy_meV": 32, "huang_rhys_factor": 9.6, "classical_barrier_to_nonradiative_capture_eV": 0.49, "emission_peak_if_radiative_eV": 0.77, "emission_width_at_300_K_eV": 0.31}}, "structure": {"cell": {"a": 7.24, "b": 12.52, "c": 7.479, "beta": 108.74}, "sites": [["K", "2a", 0, 0, 0], ["K", "4g", 0, 0.3246, 0], ["Pa", "2d", 0, 0.5, 0.5], ["Sn", "4h", 0, 0.1653, 0.5], ["S", "4i", 0.2609, 0, 0.7071], ["S", "8j", 0.2228, 0.3454, 0.7049]], "relaxed_in": "r²SCAN+rVV10", "starting_structure": "a calculated one from the Alexandria database"}, "ground_state": {"method": "r²SCAN+rVV10", "program": "our DFT code", "energy_above_hull_meV_per_atom": 0, "magnetic_order": "none"}, "notes_on_the_results": {"notes": ["Aligned by the mean electrostatic potential, HSE06's valence-band top lies 0.19 eV below r²SCAN+rVV10's, and its conduction-band bottom 0.59 eV above r²SCAN+rVV10's, whose gap is 1.28 eV with the supercell's settings. These values leave out spin–orbit coupling, which narrows the ground state's gap by 0.16 eV. Unless it is said below, a deep level stays put while those edges move, so its depth changes by that edge's shift.", "At a charge of +1, it has 6 S at 2.42 to 2.45 Å, where Pa had 6 S at 2.67 Å. At a charge of 0, with one unpaired electron and 88% of the atoms' spin on one W, it has 6 S at 2.45 to 2.48 Å, where Pa had 6 S at 2.67 Å. At a charge of −1, with two unpaired electrons and 87% of the atoms' spin on one W, it has 6 S at 2.49 to 2.54 Å, where Pa had 6 S at 2.67 Å. At a charge of −2, with three unpaired electrons and 90% of the atoms' spin on one W, it has 6 S at 2.57 Å, where Pa had 6 S at 2.67 Å.", "At a charge of −1 the defect can capture a hole from the valence-band top, which frees 1.08 eV. The atoms then move, by 1.8 amu^½ Å in mass-weighted distance, and give 0.31 eV to phonons, so the emission peaks at 0.77 eV. Of that relaxation, 0.19 eV is the correction for the cell's size, mostly for the ions' polarisation beyond it. The motion and its forces are only those within the cell. By the forces that set off that motion, the phonons' mean energy is 32 meV, and so the Huang–Rhys factor is 9.6. That makes the band 0.23 eV wide at half its height in the cold, and 0.31 eV at 300 K. The two states' parabolas cross 0.49 eV up, which is the classical barrier to capture without light. Any error in HSE06's gap passes into these energies. Stiff modes rule the phonons' mean energy, so the Huang–Rhys factor is a lower bound. In our tests in GaN, this method's emission peaks were 0.15 to 0.9 eV too low.", "The charge 0 is stable by only 0.12 eV, which is within this method's error, so it may not be stable at all. Each charge's spin was chosen at a k-point that splits degenerate levels, and in PBEsol unless another came close there, so a higher one may be the true one. Only the nearest neighbours are listed, so longer bonds may be left out."], "on_the_method": {"known_error": "Twenty donors' levels were 0.15 eV from measured ones on average, but the seven deeper than 0.1 eV were 0.4 off and the worst 1.4; formation energies were 0.5 eV off for Schottky and Frenkel pairs, nearly all in halides, and a like calculation of neutral oxygen vacancies was 0.8 eV off."}}, "run_times": {"this_property": ["Our DFT code, r²SCAN single point, 2 runs (12 atoms): 7 s (30 k-points) and 18 s (5×5×5 k-mesh) on 4 vCPUs (AMD EPYC).", "Our DFT code, r²SCAN single point with band energies, 2 runs (12 atoms, 30 k-points): 7 s (bands at 56 k-points) and 9 s (bands at 77 k-points) on 16 vCPUs (AMD EPYC).", "Our DFT code, r²SCAN single point with band energies (12 atoms, 63 k-points, bands at 4 k-points): 15 s on 4 vCPUs (AMD EPYC).", "Our DFT code, HSE06 single point with band energies (12 atoms, 60 k-points, bands at 4 k-points): 3.3 min on 16 vCPUs (Intel Xeon).", "Our DFT code, r²SCAN DFPT Γ-point phonons, permittivity and Born charges with their ground state (12 atoms, 84 k-points, 128-point k-mesh for the field's response in a reduced basis, 1,152-point k-mesh for the sum of the electric susceptibility): 14 min on 16 vCPUs (AMD EPYC).", "pydefect, finite-size charge corrections, 23 runs: 1 to 3 s each on 4 vCPUs (AMD EPYC), summing to 52 s.", "Its runs, timed or not, include those on the perfect crystal, and any on an element, but not those behind its hull of competing phases."]}}